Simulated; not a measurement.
{"formula": "Ba3RhIn3", "space_group": "C2/m", "property": "relaxed structure and formation energy", "method": {"name": "r²SCAN", "program": "dft", "known_error": "On alloys and other crystals with few anions or none in our tests, it missed measured formation enthalpies by 0.05 eV per atom and volumes by 1.5% on average. Its competing phases and elements may have used any of our builds. Put on one zero, their energies agreed within 0.13 meV per atom in nine of ten, but about one magnetic run in fifty ended in another state."}, "notes": ["A learned potential took the relaxation's first steps, and DFT finished it. No distortion of lower symmetry was looked for, except any that an order of spins or orbitals brings, so the crystal may be unstable against one.", "The hull is built from a list of measured and predicted phases of these elements, in the same method. Most of those were relaxed by a learned potential and then loosely by DFT, which in a few left the potential's cell as it was.", "In our tests the cohesive energies of 22 transition metals missed by 0.4 eV per atom on average, and a compound carries its elements' errors in proportion.", "The states at the Fermi level are averaged over about 0.1 eV.", "A label such as Ba1 counts that element's sites, in the structure's order.", "The formation energy is relative to bcc Ba, fcc Rh and tetragonal In.", "Our list of phases has no other structure of this formula, so none was compared."], "values": {"formation_energy_eV_per_atom": -0.515, "energy_above_hull_meV_per_atom": 34, "cohesive_energy_eV_per_atom": 3.19, "band_gap_eV": 0.0, "states_at_fermi_level_per_eV_per_atom": 0.58, "unenhanced_sommerfeld_coefficient_mJ_per_K2_per_mol_of_atoms": 1.36, "density_g_per_cm3": 5.89, "volume_Å3_per_atom": 34.61, "magnetic_order": "none", "dimensions_of_bonding": 3, "is_polar": false, "nearest_neighbours_Å": {"Rh–In": 2.75, "In–In": 3.15, "Ba–Rh": 3.3, "Ba–In": 3.52}, "neighbours": {"Ba1": "3 Rh (2 at 3.37 and 1 at 4.13 Å), 7 In at 3.52 to 4.01 Å and 1 Ba at 3.85 Å", "Ba2": "7 In (4 at 3.61, 2 at 3.63 and 1 at 3.78 Å) and 6 Ba (2 at 4.38, 2 at 4.40 and 2 at 4.49 Å)", "Ba3": "2 Rh at 3.30 Å, 6 In (3 at 3.52, 2 at 3.71 and 1 at 3.93 Å) and 7 Ba (4 at 4.38, 1 at 4.44 and 2 at 4.49 Å)", "Rh": "4 In (2 at 2.75, 1 at 2.80 and 1 at 2.81 Å) and 5 Ba (2 at 3.30, 2 at 3.37 and 1 at 4.13 Å)", "In1": "3 Rh (2 at 2.75 and 1 at 2.80 Å), 2 In at 3.18 Å and 6 Ba at 3.52 to 4.01 Å", "In2": "2 In at 3.15 and 3.21 Å (112° apart) and 7 Ba at 3.61 to 3.78 Å", "In3": "1 Rh at 2.81 Å, 1 In at 3.15 Å and 7 Ba (4 at 3.52, 2 at 3.61 and 1 at 3.93 Å)"}, "lowest_mixture_of_other_formulas": [{"formula": "BaIn", "space_group": "Cmcm", "share_of_atoms": 0.571, "formation_energy_eV_per_atom": -0.579, "structure_is_from": "the Materials Project"}, {"formula": "BaRhIn", "space_group": "P2_1/c", "share_of_atoms": 0.429, "formation_energy_eV_per_atom": -0.508, "structure_is_from": "Alexandria"}], "energy_above_that_mixture_meV_per_atom": 34}, "structure": {"cell": {"a": 13.346, "b": 4.378, "c": 17.367, "beta": 107.29}, "sites": [["Ba", "4i", 0.0181, 0, 0.3941], ["Ba", "4i", 0.1175, 0, 0.9189], ["Ba", "4i", 0.2421, 0, 0.2496], ["Rh", "4i", 0.2967, 0, 0.6204], ["In", "4i", 0.3071, 0, 0.4616], ["In", "4i", 0.401, 0, 0.9204], ["In", "4i", 0.4682, 0, 0.761]], "relaxed_in": "r²SCAN", "before_relaxation": {"source": "a calculated one from the Alexandria database", "space_group": "C2/m", "cell": {"a": 13.342, "b": 4.382, "c": 17.548, "beta": 107.07}, "sites": [["Ba", "4i", 0.018, 0, 0.3934], ["Ba", "4i", 0.1186, 0, 0.9191], ["Ba", "4i", 0.2435, 0, 0.2491], ["Rh", "4i", 0.2967, 0, 0.6211], ["In", "4i", 0.3097, 0, 0.4615], ["In", "4i", 0.4002, 0, 0.9207], ["In", "4i", 0.4687, 0, 0.7616]]}}, "notes_on_the_results": {"notes": ["The relaxed crystal is itself among the listed phases, one from Alexandria.", "No moments survive from a start with parallel spins."]}, "run_times": {"relaxation_and_ground_state": ["The learned potential PET-MAD, first guess at the structure, which DFT may not use (14 atoms): 13 s on 4 vCPUs (AMD EPYC).", "r²SCAN single point, 2 runs (14 atoms): 24 s (80 k-points, light settings) and 26 s (25 k-points, spin-polarised) on 4 vCPUs (AMD EPYC).", "r²SCAN single point, 2 runs (14 atoms): 16 s (80 k-points, spin-polarised, light settings) and 25 s (216 k-points) on 16 vCPUs (AMD EPYC).", "r²SCAN relaxation (14 atoms, 90 k-points, 6 steps): 24 s on 16 vCPUs (AMD EPYC).", "r²SCAN single point with band energies (14 atoms, 108 k-points, bands at 144 k-points): 32 s on 16 vCPUs (AMD EPYC).", "Together these used 30 vCPU-minutes."]}}